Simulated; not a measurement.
{"formula": "Bi2Te3", "space_group": "R-3m", "property": "barrier to an ion's migration", "of": {"ion": "Te", "charge": -2, "mechanism": "vacancy", "path": "the easiest that leads in all three directions"}, "method": {"name": "r²SCAN+rVV10 in a supercell, on paths from nudged elastic bands in the learned potential PET-MAD", "program": "The DFT code, with UPET 0.3.1 and ASE 3.30 for the paths", "known_error": "For doubly charged ions in crystals without moments we have compared only four barriers with measurements, which plain r²SCAN missed by 0.1 to 0.3 eV, three of them too low."}, "notes": ["The barrier is the least energy, above the lowest form of one isolated vacancy, at which the hops that were found join into one network in three directions. The energy to make the vacancy, its binding to other defects, and zero-point motion are left out.", "The potential's own values and the size corrections come from structures that the learned potential PET-MAD relaxed and DFT didn't. The potential was trained on r²SCAN, and has no notion of charge.", "Each energy has its own size correction, for the strain between the defect and its periodic copies, which the potential finds in a cell of 320 atoms. By a sum over point charges, the charge's interaction with its copies makes the barrier too high by about 0.5 eV divided by the static permittivity, which wasn't calculated.", "An element's sites are numbered in the order in which the structure lists them.", "The search follows a limited number of forms and hops, and can miss a lower path.", "Fixed settings of the search for hops, unless a run says otherwise: BFGS relaxes the defect's forms to 0.015 eV/Å or for 150 steps, whichever comes first. A band starts with 5 to 9 images between its ends, and has springs of 1 eV/Å² and the improved tangent. FIRE moves it to 0.3 eV/Å or for 25 steps, and then, with its top image climbing and looser limits for the others, to 0.04 eV/Å or for 80 steps. A band that passes a resting place is split there. A top image that hasn't settled is then moved on its own, by BFGS. A hop is given up if its ends relax to other places, if over 0.12 eV/Å is left on its top image, or if an atom jumps over 2.2 Å between images. In a larger cell BFGS relaxes each form and saddle to 0.01 eV/Å or for 110 steps, with a saddle kept from moving along its band. Any band still running 120 minutes into the search is stopped, and so is any relaxation at 180 minutes.", "Fixed settings of DFT's correction of a hop: it takes up to 10 quasi-Newton steps, which start from the potential's force constants and move no atom over 0.2 Å. They end once the next is predicted to change the energy by under 0.02 eV, or 0.06 after the last that is allowed, and that change is added. A saddle whose first forces reach 0.15 eV/Å (rms) is also tested by a step off it, if any step is left.", "The values leave out spin–orbit coupling.", "The remaining notes are on the crystal's structure and ground state.", "The ground state's two gaps alone don't show whether spin–orbit coupling has inverted the bands.", "Without spin–orbit coupling, the gap in r²SCAN+rVV10 of a compound of Pb, Bi or Po can be far wider than the real one, as it is in PbTe and Bi₂Te₃.", "With spin–orbit coupling a gap in r²SCAN+rVV10 is usually too narrow, unless the bands are inverted, so it needn't be nearer the real one than the gap without."], "caution": "Some of these results are doubtful; see the notes after them.", "values": {"barrier_in_all_three_directions_eV": 1.35, "hops_calculated_in_DFT": [{"between": "Te2 and Te2", "length_Å": 3.92, "saddle_above_the_lowest_form_eV": 1.17}, {"between": "Te2 and Te1", "length_Å": 4.53, "saddle_above_the_lowest_form_eV": 1.35}], "energy_above_the_lowest_form_eV": {"Te2": 0.0, "Te1": 0.25}, "neighbours_of_the_moving_ion": {"at_the_limiting_saddle": "2 Bi at 2.89 Å, 2 more Bi at 3.59 to 3.64 Å and 2 Te at 3.70 Å", "nearest_other_atom_there": "Bi at 3.99 Å", "nearest_Bi_there_had_they_not_moved": "2.25 Å", "nearest_Bi_when_it_is_on_its_lattice_site": "6 at 3.26 Å"}, "size_correction_in_the_barrier_eV": -0.01, "by_the_learned_potential_alone": {"barrier_in_all_three_directions_eV": 1.69, "energies_along_the_limiting_hop_without_size_correction_eV": [0.0, 0.19, 0.67, 1.21, 1.58, 1.7, 1.6, 1.35, 0.87, 0.34, 0.11], "limiting_hop_bows_by_Å": 0.4}}, "structure": {"cell": {"a": 4.393, "c": 31.47}, "sites": [["Bi", "6c", 0, 0, 0.3982], ["Te", "3a", 0, 0, 0], ["Te", "6c", 0, 0, 0.2141]], "relaxed_in": "r²SCAN+rVV10", "starting_structure": "a measured one from the Crystallography Open Database"}, "ground_state": {"method": "r²SCAN+rVV10", "program": "dft", "energy_above_hull_meV_per_atom": 0, "magnetic_order": "none"}, "notes_on_the_results": {"notes": ["The supercell has 80 atoms and repeats every 14.6 Å, with the crystal's lattice held. The vacancy is made by removing Te²⁻, against a uniform background charge, so no polaron goes with it.", "As the potential relaxes it, without DFT, the vacancy is lowest at Te2. It is 0.13 eV higher at Te1.", "On the potential's vacancy and saddle, r²SCAN+rVV10 found forces of 0.13 eV/Å (rms). Relaxing them in r²SCAN+rVV10 moved atoms by up to 0.18 Å. That took 2 steps for the vacancy and 1 step for the saddle.", "The easiest path, which crosses the crystal in the ab plane, takes 1.14 eV, by a calculation that rests partly on structures which only the potential relaxed.", "To the potential this lattice is squeezed, with a mean pressure of 0.8 GPa, which can shift its own values.", "In the supercell the potential has 1.09 eV for the saddle that limits its own easiest path, and on the same structures, with no atom moved, a second potential, PET-OMat, has 1.13 eV.", "The remaining notes are on the crystal's structure and ground state.", "Learned potentials relaxed some other structures of this formula and put them higher, and DFT didn't calculate them, so one may still be lower."]}, "run_times": {"this_property": ["The learned potential PET-MAD, relaxations and nudged elastic bands for a vacancy's hops (79 atoms, at least 5 paths, minima and saddles relaxed again with 319 atoms): 4.3 min on 16 vCPUs (AMD EPYC).", "The learned potential PET-MAD, finite-difference Hessian to precondition DFT's steps, 4 runs (79 atoms): 85 s to 2.2 min each on 4 vCPUs (AMD EPYC), summing to 7.7 min.", "r²SCAN+rVV10 single point, 10 runs (79 atoms, 4 k-points, charged cell): 58 s to 4.5 min each on 16 vCPUs, summing to 20 min.", "Together these used 6.9 vCPU-hours."]}}